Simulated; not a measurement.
{"formula": "LaInO", "space_group": "P4/nmm", "property": "shifts of the vibrations at Γ with pressure", "method": {"name": "harmonic modes at Γ, from force constants by perturbation theory in r²SCAN, in cells with 2% less and more volume, with the shape and atoms relaxed", "program": "The DFT code, with our own scripts for the modes and their slopes", "known_error": "In our only test on a metal, Sb, the slope was nearly twice the measured one, while in 14 insulators without moments, half of 62 measured slopes, all under 10 cm⁻¹ per GPa, were met within 0.4."}, "notes": ["A Grüneisen parameter is −d ln ν/d ln V, and a slope is that times the frequency over the bulk modulus, both at zero pressure and 0 K.", "Under 50 cm⁻¹ neither a Grüneisen parameter nor a slope counts as a value, since a small error in the forces can change them much.", "In our tests, two codes' Grüneisen parameters differed by up to 0.15 for lines above 170 cm⁻¹, and mostly by up to 0.4 for those from 90 to 150, and none under 90 was compared. For a line near 90 cm⁻¹ that pressure softens fast, they were −5.9 and −4.4.", "In our tests on 20 non-magnetic metals in r²SCAN, 1.5 times the k-points along each axis changed the highest line's Grüneisen parameter by 3% or less in 18, and by 10 and 14% in the other two.", "The k-points can move a metal's low modes far: in our tests a denser mesh raised one by half in one metal, and made a large imaginary one real in another.", "Wavevectors q are in the reciprocal axes of the conventional cell."], "caution": "Some of these results are doubtful; see the notes after them.", "values": {"highest_mode_slope_cm-1_per_GPa": 8.5, "highest_mode_gruneisen_parameter": 1.14, "least_gruneisen_parameter_of_modes_from_50_cm-1": 0.56, "modes": [{"frequency_cm-1": 43, "symmetry": "Eu", "allowed_in": "infrared", "gruneisen_parameter": null, "slope_cm-1_per_GPa": null, "kinetic_energy_and_motion": "In 57%, La 39%"}, {"frequency_cm-1": 65, "symmetry": "Eg", "allowed_in": "Raman", "gruneisen_parameter": 2.8, "slope_cm-1_per_GPa": 3.1, "kinetic_energy_and_motion": "In 99%"}, {"frequency_cm-1": 85, "symmetry": "A2u", "allowed_in": "infrared", "gruneisen_parameter": 2.7, "slope_cm-1_per_GPa": 4.0, "kinetic_energy_and_motion": "In 57%, La 40%"}, {"frequency_cm-1": 92, "symmetry": "A1g", "allowed_in": "Raman", "gruneisen_parameter": 1.8, "slope_cm-1_per_GPa": 2.9, "kinetic_energy_and_motion": "In 100%"}, {"frequency_cm-1": 125, "symmetry": "Eg", "allowed_in": "Raman", "gruneisen_parameter": 0.7, "slope_cm-1_per_GPa": 1.5, "kinetic_energy_and_motion": "La 98%"}, {"frequency_cm-1": 192, "symmetry": "A1g", "allowed_in": "Raman", "gruneisen_parameter": 1.09, "slope_cm-1_per_GPa": 3.6, "kinetic_energy_and_motion": "La 100%"}, {"frequency_cm-1": 292, "symmetry": "B1g", "allowed_in": "Raman", "gruneisen_parameter": 0.56, "slope_cm-1_per_GPa": 2.9, "kinetic_energy_and_motion": "O 100%; stretches La–O"}, {"frequency_cm-1": 318, "symmetry": "Eu", "allowed_in": "infrared", "gruneisen_parameter": 1.25, "slope_cm-1_per_GPa": 6.9, "kinetic_energy_and_motion": "O 90%; stretches La–O"}, {"frequency_cm-1": 388, "symmetry": "A2u", "allowed_in": "infrared", "gruneisen_parameter": 1.2, "slope_cm-1_per_GPa": 8.2, "kinetic_energy_and_motion": "O 92%; stretches La–O"}, {"frequency_cm-1": 424, "symmetry": "Eg", "allowed_in": "Raman", "gruneisen_parameter": 1.14, "slope_cm-1_per_GPa": 8.5, "kinetic_energy_and_motion": "O 100%; stretches La–O"}], "bulk_modulus_GPa": 57, "percent_change_of_axes_for_1_percent_of_volume": {"a": 0.33, "c": 0.33}}, "structure": {"origin_choice": 2, "cell": {"a": 4.089, "c": 8.576}, "sites": [["La", "2c", 0.25, 0.25, 0.1398], ["In", "2c", 0.25, 0.25, 0.5757], ["O", "2a", 0.75, 0.25, 0]], "relaxed_in": "r²SCAN", "starting_structure": "a calculated one from the Alexandria database"}, "ground_state": {"method": "r²SCAN", "program": "dft", "energy_above_hull_meV_per_atom": 29, "magnetic_order": "none"}, "notes_on_the_results": {"notes": ["If it's really a metal, free electrons largely hide the infrared lines.", "Its harmonic spectrum, by frozen waves, leaves it unsettled whether any mode is imaginary. The lowest came out at 9i cm⁻¹ at q = (1/3, 1/3, 0)."]}, "run_times": {"this_property": ["r²SCAN relaxation in a fixed cell, 5 runs (6 atoms, 576 k-points): from 4 s to 16 s (both of those: 3 steps) on 16 vCPUs, summing to 45 s.", "r²SCAN DFPT Γ-point phonons with their ground state, 3 runs (6 atoms, 576 k-points): 2.1 to 3.8 min each on 16 vCPUs (Intel Xeon), summing to 8.9 min.", "Together these used 2.6 vCPU-hours."]}}